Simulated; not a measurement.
{"formula": "Ca2ZnSbAs", "space_group": "P2_1/m", "property": "band gap", "method": {"name": "HSE06, without phonons or spin–orbit coupling, but for the values that name the coupling", "program": "dft", "known_error": "In our tests on 27 semiconductors to which it gave under 1 eV, HSE06 missed the measured gap by 0.2 eV on average."}, "notes": ["HSE06's band edges were sought on its k-mesh, at points where the ground state's bands lie at or near their edges, and where its own levels pointed to a narrower gap. So a place that symmetry doesn't fix is usually taken from those bands, and is only rough.", "The change that spin–orbit coupling makes to the gap is from HSE06 made self-consistent with it.", "In our tests on 16 gaps under 4 eV, HSE06 with the coupling was 0.2 eV narrower than measured on average, and it can be 1 eV narrower in an ionic crystal.", "Coordinates of k are in the reciprocal axes of the conventional cell."], "structure": {"cell": {"a": 7.446, "b": 4.3, "c": 8.848, "beta": 106.04}, "sites": [["Ca", "2e", 0.1772, 0.25, 0.3967], ["Ca", "2e", 0.2219, 0.25, 0.9696], ["Zn", "2e", 0.504, 0.25, 0.7301], ["Sb", "2e", 0.706, 0.25, 0.3043], ["As", "2e", 0.8295, 0.25, 0.8222]], "relaxed_in": "r²SCAN+rVV10", "starting_structure": "a calculated one from the Alexandria database"}, "values": {"band_gap_eV": 0.89, "gap_type": "indirect", "valence_top_at": "Γ", "conduction_bottom_at": "near k = (0.27, 0.49, −0.06)", "least_direct_gap_eV": 1.3, "least_direct_gap_at": "Γ", "band_gap_with_spin_orbit_eV": 0.84, "least_direct_gap_with_spin_orbit_eV": 1.26}, "ground_state": {"method": "r²SCAN+rVV10", "program": "dft", "energy_above_hull_meV_per_atom": 68, "band_gap_eV": 0.58, "band_gap_with_spin_orbit_eV": 0.55, "magnetic_order": "none"}, "run_times": {"this_property": ["HSE06 single point with band energies, 2 runs (10 atoms): 7 s (18 k-points, bands at 1 k-point) and 33 s (70 k-points, bands at 10 k-points) on 16 vCPUs (AMD EPYC).", "HSE06+SOC single point with band energies (10 atoms, 18 k-points, bands at 1 k-point): 57 s on 16 vCPUs (AMD EPYC).", "Together these used 26 vCPU-minutes."]}}